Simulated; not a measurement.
{"formula": "AgTa(PO4)2", "space_group": "C2/m", "property": "core-level binding energy in X-ray photoemission", "of": {"line": "Ta 4f7/2"}, "method": {"name": "HSE06 without the valence electrons' spin–orbit coupling, with a core electron taken out of one atom in a supercell of 48 atoms, and the valence electrons relaxed (ΔSCF)", "program": "dft", "known_error": "In our tests without moments, this calculation in HSE06 put 15 measured lines of elements past Ti too low by 0.4 to 2.8 eV, so only differences between one element's crystals should be set against measurements."}, "notes": ["The hole leaves the supercell charged. The DFT code adds 0.76 eV for its periodic images, with the electrons' permittivity of 2.9 to 3.2 that it gives in r²SCAN.", "Counted from the valence band's top, an energy tells as much of that top as of the atom's charge, and a spectrum that is counted from the Fermi level would lie higher.", "By the DFT code's own estimate, its PAW data for the atom with the hole could move these energies by up to 0.25 eV.", "The energies are the calculation's own, with no measured line to set their scale. In the supercell, the DFT code's search for a lower state of the electrons was off. Satellites, vibrations and surfaces are left out.", "The remaining notes are on the crystal's structure and ground state.", "r²SCAN puts Cu's and Ag's filled d levels too high, so such a compound's gap is typically 0.8 to 1.5 eV too narrow, and can close.", "With spin–orbit coupling a gap in r²SCAN is usually too narrow, so it needn't be nearer the real one than the gap without."], "structure": {"cell": {"a": 8.653, "b": 5.262, "c": 8.106, "beta": 99.32}, "sites": [["Ag", "2a", 0, 0, 0], ["Ta", "2c", 0, 0, 0.5], ["P", "4i", 0.3159, 0, 0.2907], ["O", "4i", 0.1984, 0, 0.417], ["O", "4i", 0.239, 0, 0.1135], ["O", "8j", 0.0778, 0.2643, 0.6653]], "relaxed_in": "r²SCAN", "starting_structure": "a calculated one from the Alexandria database"}, "values": {"binding_energy_from_the_valence_band_top_eV": 25.09, "counted_from": "the valence band's top"}, "ground_state": {"method": "r²SCAN", "program": "dft", "energy_above_hull_meV_per_atom": 13, "magnetic_order": "none"}, "notes_on_the_results": {"notes": ["The same calculation in plain r²SCAN gives 26.14 eV. Part of that difference is the core's own, and alike in all of the element's crystals."]}, "run_times": {"this_property": ["HSE06 single point (12 atoms, 36 k-points): 9 s on 16 vCPUs (Intel Xeon).", "r²SCAN DFPT permittivity and Born charges with their ground state (12 atoms, 108 k-points, further k-points of its own for the field's response): 15 s on 16 vCPUs (AMD EPYC).", "pydefect, image-charge correction: 2 s on 4 vCPUs (AMD EPYC).", "HSE06 ΔSCF core-level binding energy from a ground state and a spin-polarised core-hole run (48 atoms, 9 k-points): 14 min on 16 vCPUs (AMD EPYC).", "r²SCAN single point (12 atoms, 36 k-points): 7 s on 4 vCPUs (AMD EPYC).", "r²SCAN ΔSCF core-level binding energy from a ground state and a spin-polarised core-hole run (48 atoms, 9 k-points): 50 s on 16 vCPUs (Intel Xeon).", "Together these used 4.2 vCPU-hours."]}}